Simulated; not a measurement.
{"formula": "Mg8Pt2Si", "space_group": "Immm", "property": "relaxed structure and formation energy", "method": {"name": "r²SCAN", "program": "our DFT code", "known_error": "On alloys and other crystals with few anions or none in our tests, it missed measured formation enthalpies by 0.05 eV per atom and volumes by 1.5% on average. Its competing phases and elements may have used any of our builds. Put on one zero, their energies agreed within 0.13 meV per atom in nine of ten, but about one magnetic run in fifty ended in another state."}, "notes": ["A learned potential took the relaxation's first steps, and DFT finished it. No distortion of lower symmetry was looked for, except any that an order of spins or orbitals brings, so the crystal may be unstable against one.", "The values with spin–orbit coupling rest on a further run, with no atom moved. All the others leave it out. In our tests on six compounds, our DFT code and VASP differed by 0.01 eV per atom on average in the coupling's effect on the formation energy.", "The hull is built from a list of measured and predicted phases of these elements, in the same method. Most of those were relaxed by a learned potential and then loosely by DFT, which in a few left the potential's cell as it was.", "In our tests the cohesive energies of 22 transition metals missed by 0.4 eV per atom on average, and a compound carries its elements' errors in proportion.", "The states at the Fermi level are averaged over about 0.1 eV.", "A label such as Mg1 counts that element's sites, in the structure's order.", "The formation energy is relative to hcp Mg, fcc Pt and diamond Si.", "Our list of phases has no other structure of this formula, so none was compared."], "structure": {"cell": {"a": 4.462, "b": 6.635, "c": 13.697}, "sites": [["Mg", "4g", 0, 0.2898, 0], ["Mg", "4i", 0, 0, 0.1695], ["Mg", "8l", 0, 0.2281, 0.3429], ["Pt", "4j", 0.5, 0, 0.3207], ["Si", "2b", 0, 0.5, 0.5]], "relaxed_in": "r²SCAN", "before_relaxation": {"source": "a calculated one from the Alexandria database", "space_group": "Immm", "cell": {"a": 4.509, "b": 6.701, "c": 13.695}, "sites": [["Mg", "4g", 0, 0.2901, 0], ["Mg", "4i", 0, 0, 0.168], ["Mg", "8l", 0, 0.2272, 0.3432], ["Pt", "4j", 0.5, 0, 0.3204], ["Si", "2b", 0, 0.5, 0.5]]}}, "values": {"formation_energy_eV_per_atom": -0.441, "energy_above_hull_meV_per_atom": 65, "cohesive_energy_eV_per_atom": 3.14, "band_gap_eV": 0.0, "states_at_fermi_level_per_eV_per_atom": 0.35, "unenhanced_sommerfeld_coefficient_mJ_per_K2_per_mol_of_atoms": 0.82, "density_g_per_cm3": 5.02, "volume_Å3_per_atom": 18.43, "magnetic_order": "none", "formation_energy_with_spin_orbit_eV_per_atom": -0.43, "band_gap_with_spin_orbit_eV": 0.0, "states_at_fermi_level_with_spin_orbit_per_eV_per_atom": 0.36, "dimensions_of_bonding": 3, "is_polar": false, "nearest_neighbours_Å": {"Mg–Pt": 2.71, "Mg–Mg": 2.79, "Mg–Si": 2.81}, "neighbours": {"Mg1": "7 Mg (1 at 2.79, 2 at 3.01 and 4 at 3.10 Å), 2 Pt at 2.82 Å and 2 Si at 2.95 Å", "Mg2": "8 Mg (2 at 2.82, 4 at 2.87 and 2 at 3.01 Å), 4 Pt (2 at 3.04 and 2 at 3.32 Å) and 2 Si at 3.22 Å", "Mg3": "3 Pt (2 at 2.71 and 1 at 2.88 Å), 1 Si at 2.81 Å and 6 Mg at 2.82 to 3.10 Å", "Pt": "12 Mg at 2.71 to 3.32 Å [distorted anticuboctahedron]", "Si": "12 Mg (4 at 2.81, 4 at 2.95 and 4 at 3.22 Å) [cuboctahedron]"}, "lowest_mixture_of_other_formulas": [{"formula": "Mg3Pt", "space_group": "P6_3cm", "share_of_atoms": 0.727, "formation_energy_eV_per_atom": -0.62, "structure_is_from": "the Materials Project"}, {"formula": "Mg2Si", "space_group": "Fm-3m", "share_of_atoms": 0.273, "formation_energy_eV_per_atom": -0.204, "structure_is_from": "the Materials Project"}], "energy_above_that_mixture_meV_per_atom": 65}, "notes_on_the_results": {"notes": ["No moments survive from a start with parallel spins."]}, "run_times": {"relaxation_and_ground_state": ["The learned potential PET-MAD, first guess at the structure, which DFT may not use (11 atoms): 10 s on 4 vCPUs (AMD EPYC).", "Our DFT code, r²SCAN single point, 4 runs (11 atoms): from 6 s (160 k-points, light settings) to 17 s (48 k-points, spin-polarised) on 4 vCPUs (AMD EPYC), summing to 49 s.", "Our DFT code, r²SCAN relaxation (11 atoms, 192 k-points, 5 steps): 10 s on 16 vCPUs (AMD EPYC).", "Our DFT code, r²SCAN single point with band energies (11 atoms, 240 k-points, bands at 193 k-points): 19 s on 16 vCPUs (Intel Xeon).", "Our DFT code, r²SCAN single point with density of states (11 atoms, 135 k-points, 1,080-point k-mesh for the density of states): 9 s on 16 vCPUs (AMD EPYC).", "Our DFT code, r²SCAN+SOC single point with density of states (11 atoms, 135 k-points, 1,080-point k-mesh for the density of states): 20 s on 16 vCPUs (AMD EPYC).", "Together these used 19 vCPU-minutes."]}}